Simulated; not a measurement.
{"formula": "PrAuSn", "space_group": "P6_3mc", "property": "optical response and colour of a metal", "method": {"name": "r²SCAN", "program": "our DFT code", "known_error": "In our tests on 21 metals, its reflectance near 633 nm missed the measured one by 4 percentage points in the median, but by 19 to 28 in copper, TiN and AuAl₂, and in an earlier test by 38 in VN."}, "notes": ["The spectrum is that of independent particles, without local fields or spin–orbit coupling. The free electrons' damping isn't calculated, but taken as 0.1 eV. The transitions between bands are smeared by 0.1 eV, and their lifetimes, which would smooth peaks and dips, are left out.", "A reflectance is a flat surface's at normal incidence, and the colour is that of its mirror reflection in daylight. They and ε are means over polarisations. The film is free-standing and has that mean ε, and the sunlight is AM1.5G. The sphere is far smaller than the wavelength, and a value for a range is a mean over photon energy. The dip is the lowest clear local minimum from 390 to 750 nm, and its place is only rough.", "r²SCAN puts the filled d bands of Au too high, so any transitions from them begin too low, in a true metal by some tenths of an eV. The 4f electrons of Pr are held in the core, so every transition from or to them is missing.", "The remaining notes are on the crystal's structure and ground state.", "A real form can lie above another if it is made at high pressure or temperature. DFT can also misrank two forms, as r²SCAN puts rutile above anatase, and hcp Co above bcc.", "Pr is calculated as trivalent, with its 4f electrons held in the core, so their moment and levels are left out. Its PAW file is pslibrary's, regenerated with an added f projector that was set by agreement with VASP.", "The ground state's values with spin–orbit coupling are our DFT code's without it, plus the changes that VASP finds in r²SCAN, since our DFT code can't add it with our PAW files that hold 4f electrons in the core."], "caution": "Some of these results are doubtful; see the notes after them.", "structure": {"cell": {"a": 4.756, "c": 7.803}, "sites": [["Pr", "2a", 0, 0, 0], ["Au", "2b", "1/3", "2/3", 0.188], ["Sn", "2b", "1/3", "2/3", 0.7751]], "relaxed_in": "r²SCAN", "starting_structure": "a calculated one from the Materials Project"}, "values": {"unscreened_plasma_energy_of_free_electrons_eV": null, "polarisation_of_plasmon_and_onset": "none, as they are those of the mean ε", "lowest_plasmon_eV": null, "interband_onset_eV": null, "reflectance_percent": {"450 nm": 47, "550 nm": 60, "633 nm": 62, "650 nm": 62}, "permittivity_at_633_nm": {"ε1": 3.0, "ε2": 40}, "dip_in_reflectance": {"wavelength_nm": 390, "reflectance_percent": 44}, "interband_ε2": {"0.5 eV": 3.9, "0.75 eV": 22, "1 eV": 14, "1.25 eV": 16, "1.5 eV": 24, "2 eV": 37, "3 eV": 13, "5 eV": 7.9}, "colour_CIELAB": {"L*": 81, "a*": -2, "b*": 11, "C*": 11}, "sunlight_absorbed_by_an_opaque_piece_percent": 46, "daylight_through_a_10_nm_film_percent": 18, "width_of_hyperbolic_range_eV": 0.0, "absorption_of_a_small_sphere_in_water_um2_per_um3": {"400 to 700 nm": 14, "700 to 1350 nm": 2.2}, "mean_interband_ε2_from_800_to_2500_nm": 17}, "ground_state": {"method": "r²SCAN", "program": "our DFT code", "energy_above_hull_meV_per_atom": 14, "magnetic_order_without_4f_moments": "none"}, "notes_on_the_results": {"notes": ["In this method it is a semimetal, whose few free carriers depend on how the Fermi level is smeared. Their plasma energy comes out about 1.5 eV (1.6 across c and 1.0 along c), which is too rough to count as a value, and the plasmon gets none either.", "Up to 8 eV, the mean ε₂ of the transitions between bands has local peaks of 21 at 0.8 eV, 42 at 1.9 eV and 17 at 3.4 eV. It is already over 1 at 0.3 eV, the lowest energy that is looked at, so no onset is given.", "At 633 nm, depending on the polarisation, it reflects 60% across c and 68% along c, a contrast of 9 points by the unrounded values.", "The absorption of a small sphere of it in water has no strong, clear peak between 0.5 and 5 eV, but rises to 66 μm² per μm³ by 5 eV. The sphere's plasmon needs ε₁ near −3.5 and a small ε₂.", "From 1.99 eV to 3.47 eV, ε₁ is negative for one polarisation and positive for another, and that is the widest of several such stretches. But to count as hyperbolic it has to be larger in size than ε₂ in both, and no such range is 0.05 eV wide. Within that stretch it comes nearest at 2.84 eV, where ε is 3.1 + 15i across c and −2.4 + 11i along c.", "The remaining notes are on the crystal's structure and ground state.", "The crystal lies 14 meV per atom above another structure of this formula, one built by analogy with a form of SmAuSn, in space group F-43m."]}, "run_times": {"this_property": ["Our DFT code, r²SCAN single point with independent-particle optics (6 atoms, 486 k-points, 53 empty bands): 22 min on 4 vCPUs (AMD EPYC)."]}}